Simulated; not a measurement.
{"formula": "Sc2PdGa3", "space_group": "Fmmm", "property": "relaxed structure and formation energy", "method": {"name": "r²SCAN", "program": "dft", "known_error": "On alloys and other crystals with few anions or none in our tests, it missed measured formation enthalpies by 0.05 eV per atom and volumes by 1.5% on average. Its competing phases and elements may have used any of our builds. Put on one zero, their energies agreed within 0.13 meV per atom in nine of ten, but about one magnetic run in fifty ended in another state."}, "notes": ["A learned potential took the relaxation's first steps, and DFT finished it. No distortion of lower symmetry was looked for, except any that an order of spins or orbitals brings, so the crystal may be unstable against one.", "The hull is built from a list of measured and predicted phases of these elements, in the same method. Most of those were relaxed by a learned potential and then loosely by DFT, which in a few left the potential's cell as it was.", "In our tests the cohesive energies of 22 transition metals missed by 0.4 eV per atom on average, and a compound carries its elements' errors in proportion.", "The states at the Fermi level are averaged over about 0.1 eV.", "A label such as Sc1 counts that element's sites, in the structure's order.", "The formation energy is relative to hcp Sc (ferromagnetic in r²SCAN, unlike the real metal; the moments lower that metal by about 40 meV per Sc atom), fcc Pd (ferromagnetic in r²SCAN, unlike the real metal; the moments lower that metal by about 10 meV per Pd atom) and α-Ga.", "Our list of phases has no other structure of this formula, so none was compared."], "caution": "Some of these results are doubtful; see the notes after them.", "values": {"formation_energy_eV_per_atom": -0.768, "energy_above_hull_meV_per_atom": 47, "cohesive_energy_eV_per_atom": 4.21, "band_gap_eV": 0.0, "states_at_fermi_level_per_eV_per_atom": 0.57, "unenhanced_sommerfeld_coefficient_mJ_per_K2_per_mol_of_atoms": 1.34, "density_g_per_cm3": 6.42, "volume_Å3_per_atom": 17.48, "magnetic_order": "none", "kind_of_order_is_decided_in_this_method": false, "list_of_orders": [{"order": "parallel spins", "energy_meV_per_magnetic_atom": -3.4}, {"order": "no moments", "energy_meV_per_magnetic_atom": 0}], "dimensions_of_bonding": 3, "is_polar": false, "nearest_neighbours_Å": {"Pd–Ga": 2.49, "Sc–Ga": 2.95, "Sc–Pd": 2.96}, "neighbours": {"Sc1": "4 Pd at 2.96 Å, 8 Ga at 2.98 Å and 2 Sc at 3.23 Å", "Sc2": "10 Ga (4 at 2.95, 2 at 2.98 and 4 at 3.00 Å), 2 Pd at 2.99 Å and 2 Sc at 3.19 and 3.28 Å", "Pd": "5 Ga (3 at 2.49 and 2 at 3.23 Å) and 6 Sc (4 at 2.96 and 2 at 2.99 Å)", "Ga1": "3 Pd (1 at 2.49 and 2 at 3.23 Å), 2 Ga at 2.50 Å and 6 Sc at 2.98 Å", "Ga2": "1 Pd at 2.49 Å, 4 Ga (2 at 2.50 and 2 at 3.23 Å) and 6 Sc (2 at 2.95, 2 at 2.98 and 2 at 3.00 Å)"}, "lowest_mixture_of_other_formulas": [{"formula": "Sc3PdGa5", "space_group": "P-62m", "share_of_atoms": 0.75, "formation_energy_eV_per_atom": -0.79, "structure_is_by_analogy": true}, {"formula": "ScPdGa", "space_group": "Pnma", "share_of_atoms": 0.25, "formation_energy_eV_per_atom": -0.892, "structure_is_from": "the Materials Project"}], "energy_above_that_mixture_meV_per_atom": 47}, "structure": {"cell": {"a": 6.467, "b": 8.637, "c": 15.023}, "sites": [["Sc", "8f", 0.25, 0.25, 0.25], ["Sc", "8g", 0.2465, 0, 0], ["Pd", "8i", 0, 0, 0.1683], ["Ga", "8i", 0, 0, 0.3341], ["Ga", "16m", 0, 0.2481, 0.0833]], "relaxed_in": "r²SCAN", "before_relaxation": {"source": "a calculated one from the Alexandria database", "space_group": "Fmmm", "cell": {"a": 6.454, "b": 8.713, "c": 15.203}, "sites": [["Sc", "8f", 0.25, 0.25, 0.25], ["Sc", "8g", 0.2472, 0, 0], ["Pd", "8i", 0, 0, 0.1688], ["Ga", "8i", 0, 0, 0.334], ["Ga", "16m", 0, 0.2475, 0.0836]]}}, "notes_on_the_results": {"notes": ["The relaxed crystal is itself among the listed phases, one from Alexandria.", "The magnetic order is undecided, since the lowest states are too close to rank with confidence. One of them has a net moment of 0.3 μB per formula unit, and the values are for another.", "This is the lowest state found from eight collinear starts. The list's distances and energies, per magnetic atom, are from rougher runs with fewer k-points, on the structure relaxed from parallel spins. The differences below zero are too small for those runs to tell, and the lowest had no final run. The atoms that count as magnetic here are half of the Sc."]}, "run_times": {"relaxation_and_ground_state": ["The learned potential PET-MAD, first guess at the structure, which DFT may not use (12 atoms): 16 s on 4 vCPUs (AMD EPYC).", "r²SCAN single point, 13 runs: from 9 s (12 atoms, 189 k-points, light settings) to 22 min (24 atoms, 96 k-points, spin-polarised, light settings) on 4 vCPUs, summing to 28 min.", "r²SCAN relaxation (12 atoms, 189 k-points, spin-polarised, 5 steps): 5 s on one H100 GPU.", "r²SCAN single point with band energies (12 atoms, 240 k-points, bands at 195 k-points): 33 s on 4 vCPUs (Intel Xeon 6975P-C).", "Together these used 1.9 vCPU-hours and 5 s of an H100."]}}